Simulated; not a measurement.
{"formula": "Y4RhAu3", "space_group": "P4/mmm", "property": "Bader charges", "method": {"name": "r²SCAN, with Bader's analysis of the density", "program": "our DFT code", "known_error": "In our tests on over 100 crystals, our DFT code's and VASP's mean charges of an element differed by 0.01 e in the median, and by about 0.3 e at most, in perchlorates, where our DFT code's match a calculation with all the electrons."}, "notes": ["Sites are numbered by element in the order of the structure's list, and are given only where an element's atoms differ by 0.05 e or more.", "A Bader charge is not an oxidation state: in a salt it's usually smaller, and in an alloy it also counts how the atoms share the space.", "Our own script averages the atoms' charges, and gives any maximum of the density on a bond between two like atoms of a non-metal or metalloid to those atoms.", "Electrons between the atoms, as in an electride, count as an atom's unless the density has a maximum there.", "The values leave out spin–orbit coupling."], "values": {"mean_charges_e": {"Y": 1.7, "Rh": -1.75, "Au": -1.69}, "charges_of_unlike_sites_e": {"Y1": 1.67, "Y2": 1.73, "Au1": -1.73, "Au2": -1.67}, "mean_basin_volumes_Å3": {"Y": 15.3, "Rh": 27.3, "Au": 29.8}}, "structure": {"cell": {"a": 3.538, "c": 14.227}, "sites": [["Y", "2g", 0, 0, 0.1166], ["Y", "2g", 0, 0, 0.3724], ["Rh", "1c", 0.5, 0.5, 0], ["Au", "1d", 0.5, 0.5, 0.5], ["Au", "2h", 0.5, 0.5, 0.2448]], "relaxed_in": "r²SCAN", "starting_structure": "a calculated one from the Alexandria database"}, "ground_state": {"method": "r²SCAN", "program": "our DFT code", "energy_above_hull_meV_per_atom": 39, "magnetic_order": "none"}, "run_times": {"this_property": ["Our DFT code, r²SCAN single point with Bader charges (8 atoms, 484 k-points): 19 s on 4 vCPUs (AMD EPYC)."]}}